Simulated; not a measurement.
{"material": "amorphous Hf₅₆Zr₃₉Ti₅ oxide", "nominal_atomic_percent": {"Hf": 18.67, "O": 66.67, "Ti": 1.67, "Zr": 13.0}, "how_its_cells_were_made": "The learned potential PET-MAD-S 1.6 cooled 6 melts of about 100 atoms (starting temperature 4300 to 4500 K) at 94 to 290 K/ps, with its pressure corrected to DFT's, to 45% of their starting temperature, and then to 300 K in a few ps. VASP, in r²SCAN+rVV10 without spin, then relaxed each glass's atoms and volume at 0 K. Springs kept the hot anions from pairing. So fast a quench leaves more disorder than a real glass has, and the composition may really crystallise or unmix.", "cell": "Number 2 of 6. One cell's values scatter about the glass's.", "atoms_in_the_cell": {"Hf": 19, "O": 66, "Ti": 1, "Zr": 13}, "structure": {"method": "A learned potential's quench, last relaxed in r²SCAN+rVV10 by our DFT code.", "cubic_cell_side_angstrom": 10.763, "positions_angstrom": {"Hf": [[2.28, 6.18, 1.89], [9.88, 7.78, 3.26], [10.01, 5.77, 0.55], [10.25, 5.26, 5.89], [1.06, 3.01, 1.62], [8.52, 5.09, 8.67], [9.48, 10.25, 5.24], [9.06, 1.9, 7.93], [6.97, 10.3, 8.26], [4.8, 1.02, 0.17], [7.68, 0.22, 2.27], [7.81, 8.13, 0.35], [3.66, 1.97, 7.05], [2.6, 6.54, 7.47], [2.83, 4.64, 4.69], [10.16, 0.4, 10.56], [5.97, 3.31, 8.72], [6.91, 1.66, 5.07], [1.35, 9.86, 7.53]], "O": [[6.66, 1.07, 0.59], [10.47, 2.14, 9.49], [4.89, 3.55, 7.03], [6.87, 1.5, 7.42], [0.88, 9.96, 0.79], [6.61, 5.11, 7.85], [2.9, 10.38, 3.93], [3.17, 0.05, 7.23], [2.01, 2.48, 10.72], [5.36, 4.32, 10.41], [8.65, 8.32, 4.69], [0.5, 7.14, 1.56], [9.67, 5.93, 4.11], [8.75, 7.07, 1.77], [10.5, 1.38, 1.56], [8.3, 1.96, 3.31], [1.87, 2.76, 7.57], [4.97, 8.44, 4.0], [8.69, 10.02, 0.64], [1.0, 7.54, 8.3], [10.38, 4.92, 9.47], [4.49, 1.94, 9.05], [8.58, 0.39, 9.13], [2.72, 8.43, 6.49], [6.84, 9.1, 2.08], [7.73, 8.56, 9.11], [9.24, 6.42, 7.25], [4.74, 4.24, 4.02], [6.73, 6.71, 5.52], [9.83, 3.71, 7.14], [2.97, 8.12, 2.32], [2.91, 5.13, 8.9], [0.84, 8.76, 3.84], [4.35, 2.39, 1.62], [5.93, 1.13, 3.23], [9.58, 10.05, 3.08], [2.59, 2.6, 5.17], [5.23, 10.15, 9.36], [3.92, 5.86, 5.97], [0.4, 0.62, 4.66], [7.94, 3.21, 9.11], [1.4, 5.3, 6.26], [0.04, 9.77, 9.11], [2.76, 7.1, 10.74], [2.2, 6.43, 3.96], [2.05, 1.6, 2.66], [0.15, 0.79, 7.24], [10.51, 3.6, 4.63], [4.28, 7.4, 8.43], [2.58, 9.4, 9.19], [9.96, 7.65, 10.16], [2.29, 4.25, 2.76], [1.27, 4.89, 0.52], [8.92, 1.42, 5.89], [8.1, 5.97, 10.35], [9.96, 4.12, 1.78], [7.45, 10.51, 4.54], [4.87, 1.43, 5.44], [5.62, 9.39, 6.87], [8.23, 9.52, 6.86], [4.33, 5.89, 1.53], [7.33, 3.73, 5.11], [7.12, 4.48, 2.29], [4.23, 10.34, 1.38], [10.65, 9.0, 6.44], [5.77, 7.63, 0.18]], "Ti": [[4.15, 9.29, 8.13]], "Zr": [[5.86, 5.03, 5.84], [1.16, 8.34, 10.38], [4.88, 8.53, 1.84], [0.91, 10.66, 2.78], [9.55, 8.28, 8.09], [6.66, 8.64, 5.22], [3.93, 1.3, 3.56], [0.58, 2.21, 5.84], [5.27, 4.15, 1.93], [2.86, 8.39, 4.38], [8.69, 3.88, 3.35], [4.45, 6.18, 10.11], [1.29, 3.67, 9.34]]}}, "density": {"method": "The volume that VASP's r²SCAN+rVV10 gave after the learned potential's quench.", "known_error": "It was 4% from the measured density (root mean square) in 45 oxide glasses and dense films.", "g_per_cm3": 7.57}, "thermal_conductivity": {"method": "Calculated by the harmonic theory of Allen and Feldman, in r²SCAN+rVV10 without spin, by our plane-wave PAW DFT code. That relaxed the cell's atoms again at its volume, to 0.003 eV/Å, and found its force constants by perturbation theory, at 500 eV and Γ. They were interpolated to 4×4×4 wavevectors, with the long-ranged forces of the Born charges. A mode's diffusivity sums its couplings to the others by the heat flux, and we gave that sum's delta function a Gaussian's standard deviation of 1.1 meV, which is four spacings of the lower half of the modes. The modes have Bose–Einstein statistics, and the structure is frozen at every temperature. Anharmonicity, the long free paths of sound waves, any electrons' heat and a film's interfaces are left out.", "known_error": "It usually reads low, and it failed its check on films. For about 55 bulk oxide glasses at room temperature, it gave a median 0.8 of the measured value, and 0.65 to 1.1 for eight in ten. About a quarter of those were measured as diffusivities, which we multiplied by our own heat capacities. For 19 oxide and nitride films the median was 0.8 too, but that range was 0.5 to 1.6, and it predicted the changes between one laboratory's films no better than assuming none. In–Zn and In–Ga–Zn oxides read 0.45 to 0.75, and no oxide of Hf or Zr could be checked. Other temperatures are nearly unchecked, and the cold values can be much lower still, as Si₃N₄'s was at 100 K.", "at_300_k_w_per_m_k": 0.862, "along_x_y_and_z_at_300_k_w_per_m_k": [0.825, 0.888, 0.875], "by_temperature_w_per_m_k": {"100 K": 0.418, "150 K": 0.583, "200 K": 0.707, "250 K": 0.798, "300 K": 0.862, "400 K": 0.944, "500 K": 0.989, "600 K": 1.02}}, "dielectric_response": {"method": "Perturbation theory in r²SCAN+rVV10 by our DFT code, on a shifted 2×2×2 mesh, with the ions' part from the harmonic modes at Γ. One soft mode can dominate that part in a cell.", "known_error": "These weren't themselves checked against measurements. In 356 oxide cells both constants were a median 2% above those of a method in VASP, whose static constant erred by about 25% against measured oxides. That one was 1.6 to 1.8 times too high for five of nine films with much La or Zr, and only 0.4 to 0.6 of the four highest measured constants, those of Nb₂O₅, SrTa₂O₆, LaLuO₃ and a bismuth borate.", "electronic_dielectric_constant": 4.48, "static_dielectric_constant": 20.4, "mean_born_charges_e": {"Hf": 4.96, "O": -2.54, "Ti": 5.2, "Zr": 5.24}}, "notes_on_the_results": {"remarks": ["1 of the 6 melts showed Bragg peaks at first, and ended amorphous only when cooled again, faster."]}, "run_times": ["r²SCAN+rVV10 relaxation, perturbation theory with a field and Allen–Feldman sums in our DFT code (99 atoms): 731 s on 16 vCPUs (AMD EPYC)."]}